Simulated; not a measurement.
{"formula": "Li7Yb2CuN4", "space_group": "Imm2", "property": "band gap", "method": {"name": "HSE06, without phonons or spin–orbit coupling", "program": "dft", "known_error": "In our tests HSE06 left no gap in two magnets that are measured to have one of about 1 eV or more."}, "notes": ["The calculation keeps the crystal's symmetry, so it could miss a gap that needs orbitals or charges to order, or atoms to pair.", "The remaining notes are on the crystal's structure and ground state.", "r²SCAN binds trivalent Yb too weakly, by about 0.6 eV for each Yb atom beyond its usual error, and divalent YbCl₂ by 0.4, in our tests against measurement.", "r²SCAN puts ytterbium's filled 4f states too high, which often closes a gap, and then makes its magnetic order unreliable."], "caution": "Some of these results are doubtful; see the notes after them.", "values": {"band_gap_eV": 0.0}, "structure": {"cell": {"a": 3.657, "b": 3.758, "c": 25.02}, "sites": [["Li", "2a", 0, 0, 0], ["Li", "2a", 0, 0, 0.1328], ["Li", "2a", 0, 0, 0.4595], ["Li", "2a", 0, 0, 0.6663], ["Li", "2b", 0, 0.5, 0.3771], ["Li", "2b", 0, 0.5, 0.7082], ["Li", "2b", 0, 0.5, 0.9174], ["Yb", "2a", 0, 0, 0.5636], ["Yb", "2b", 0, 0.5, 0.813], ["Cu", "2b", 0, 0.5, 0.2445], ["N", "2a", 0, 0, 0.376], ["N", "2a", 0, 0, 0.7517], ["N", "2b", 0, 0.5, 0.0014], ["N", "2b", 0, 0.5, 0.6223]], "relaxed_in": "r²SCAN", "starting_structure": "a guess, made by putting other elements into another crystal's structure, and relaxing or resizing it with learned potentials"}, "ground_state": {"method": "r²SCAN", "program": "dft", "energy_above_hull_meV_per_atom": 83, "band_gap_eV": 0.0, "band_gap_with_spin_orbit_eV": 0.0, "magnetic_order": "ferromagnetic", "kind_of_order_is_decided_in_this_method": false}, "notes_on_the_results": {"notes": ["It isn't counted as a half-metal in HSE06: the minority spin has a gap of 0.06 eV, but the Fermi level lies at or beyond its lower edge.", "The moments change markedly in HSE06: one on Yb is 0.08 μB, against 0.26 μB in r²SCAN.", "The remaining notes are on the crystal's structure and ground state.", "The magnetic order is undecided, since the lowest states are too close to rank with confidence. DFT often gives a metal weak moments that the real one lacks, so this one's may not be real.", "Spin–orbit coupling takes the ground state's density of states at the Fermi level from 0.29 to 1.13 per eV per atom. So large a change may come from a sharp peak, and is then unreliable.", "Spin–orbit coupling takes the ground state's largest spin moment from 0.25 to 0.14 μB.", "Its moment on Yb probably comes from its 4f states lying too high, since divalent Yb has none."]}, "run_times": {"this_property": ["HSE06 single point with band energies, 2 runs (14 atoms, 128 k-points, spin-polarised): 10 min (bands at 1 k-point) and 11 min (bands at 3 k-points) on 16 vCPUs (Intel Xeon).", "PBEsol+U single point (14 atoms, 25 k-points, spin-polarised): 10 s on 4 vCPUs (AMD EPYC).", "HSE06 single point (14 atoms, 128 k-points, spin-polarised): 14 min on 16 vCPUs (Intel Xeon).", "Together these used 9.7 vCPU-hours."]}}